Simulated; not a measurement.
{"formula": "ZnAs2", "space_group": "P4_32_12", "property": "point defect", "of": {"defect": "O on As's site", "site": ["As", "8b", 0.004, 0.9796, 0.8736]}, "method": {"name": "DD-RSH-CAM supercell at one k-point, with the atoms held where r²SCAN left them after a search in PBEsol, and corrected for its size", "program": "VASP 6.6.1, with our DFT code for the band gap and the permittivities, and pydefect 0.10.1 for the correction", "known_error": "Seventeen donors' levels were 0.19 eV from measured ones on average, but the six deeper than 0.1 eV were 0.4 off and the worst 1.7."}, "notes": ["Charges from +1 to −1 were calculated, in a supercell of 96 atoms whose images lie 10.8 Å apart. There, at one mean-value k-point, away from Γ, VASP relaxed twelve defect structures with PBEsol, and then, with r²SCAN, the best at each charge that the defect held. A relaxation stops, often at its first step in the second functional, once it is predicted to gain under 4 meV more in the first or 8 meV in the second, and that gain is counted. One that runs out of steps may have up to 50 meV left. The size correction (after Kumagai and Oba) uses a static permittivity of 11.2 to 12.0 by axis. Of two sites it is on the one that is lowest at a charge of +1, by 0.51 eV in PBEsol. Its other charges were started only there, and on another site its levels may differ.", "Only the nearest neighbours are listed, so longer bonds may be left out.", "The remaining notes are on the crystal's structure and ground state.", "The gap in r²SCAN is typically 20 to 30% too narrow, by our tests."], "caution": "Some of these results are doubtful; see the notes after them.", "values": {"host_band_gap_eV": 1.73, "stable_charges": [1, 0, -1], "transition_levels": [{"charges": "+1/0", "above_valence_band_eV": 0.83, "below_conduction_band_eV": 0.9}, {"charges": "0/-1", "above_valence_band_eV": 0.94, "below_conduction_band_eV": 0.79}]}, "structure": {"cell": {"a": 5.378, "c": 19.338}, "sites": [["Zn", "8b", 0.14, 0.3498, 0.1983], ["As", "8b", 0.004, 0.9796, 0.8736], ["As", "8b", 0.1728, 0.6886, 0.4455]], "relaxed_in": "r²SCAN", "starting_structure": "a guess, made by putting other elements into another crystal's structure, and relaxing or resizing it with learned potentials"}, "ground_state": {"method": "r²SCAN", "program": "our DFT code", "energy_above_hull_meV_per_atom": 0, "magnetic_order": "none"}, "notes_on_the_results": {"notes": ["VASP then ran DD-RSH-CAM on three of the defect's structures and on the perfect cell, with the atoms held. Those are the states that were stable in r²SCAN or might become so, and the hybrid hasn't tested any other charge. The valence-band top is the perfect cell's highest level, moved by r²SCAN's step from its k-point to the true top, and the gap of 1.7 eV is DD-RSH-CAM's by our DFT code. DD-RSH-CAM's share of exact exchange falls from 100% at short range to 9% at long range, which is the inverse of the crystal's electronic permittivity, and is half way between at 0.4 Å.", "As the Fermi level rises through the gap, the defect's charge goes from +1 to 0, then −1. (+1/0) lies 0.83 eV above the valence-band top and 0.90 eV below the conduction-band bottom. (0/−1) lies 0.94 eV above the valence-band top and 0.79 eV below the conduction-band bottom.", "Counting from the valence-band top, the study from r²SCAN's energies, in HSE06's gap of 1.7 eV, has (+1/0) at 0.63 eV; (0/−1) at 0.89 eV. That puts (+1/0) 1.11 eV and (0/−1) 0.84 eV below HSE06's conduction-band bottom.", "At a charge of +1, it has 2 As at 1.90 to 1.96 Å and 1 Zn at 2.40 Å, where As had 2 As at 2.40 to 2.45 Å and 2 Zn at 2.47 Å (of which 1 Zn is now 3.37 Å away), and lies 0.5 Å off the site. At a charge of 0, with one unpaired electron and 62% of the atoms' spin on one As, it has 1 As at 1.87 Å and 2 Zn at 2.08 Å, where As had 2 As at 2.40 to 2.45 Å and 2 Zn at 2.47 Å (of which 1 As is now 3.01 Å away), and lies 0.5 Å off the site. At a charge of −1, it has 1 As at 1.85 Å and 2 Zn at 2.03 to 2.08 Å, where As had 2 As at 2.40 to 2.45 Å and 2 Zn at 2.47 Å (of which 1 As is now 2.98 Å away), and lies 0.8 Å off the site.", "At a charge of 0, DD-RSH-CAM leaves a force of 0.9 eV/Å, net of any in the perfect cell, on an atom, so that state might gain up to some tenths of an eV by relaxing.", "The charge 0 is stable by only 0.05 eV, which is within this method's error, so it may not be stable at all.", "Another form of this crystal is 4 meV per atom lower, so this one may be unstable to a distortion that this supercell can't hold."]}, "run_times": {"this_property": ["Our DFT code, r²SCAN DFPT permittivity and Born charges with their ground state (24 atoms, 50 k-points, 144-point k-mesh for the density and further k-points of its own for the field's response): 2.8 min on 16 vCPUs (AMD EPYC).", "Our DFT code, RPA@r²SCAN dielectric matrix at one q-point with its ground state (24 atoms, 2 k-points, 2,333 empty bands, 100 eV screening cutoff): 1.9 min on 16 vCPUs (AMD EPYC).", "Our DFT code, DD-RSH-CAM single point (24 atoms, 36 k-points): 3.9 min on 32 vCPUs (AMD EPYC).", "Our DFT code, DD-RSH-CAM's screened stand-in single point with band energies (24 atoms, 36 k-points, bands at 2 k-points): 5.2 min on 32 vCPUs (AMD EPYC).", "Our DFT code, r²SCAN single point (24 atoms, 18 k-points): 18 s on 4 vCPUs (AMD EPYC).", "Our DFT code, HSE06 single point with band energies (24 atoms, 36 k-points, bands at 2 k-points): 3.9 min on 32 vCPUs (AMD EPYC).", "Our DFT code, r²SCAN single point with band energies (24 atoms, 36 k-points, bands at 4 k-points): 36 s on 4 vCPUs (AMD EPYC).", "Our DFT code, r²SCAN DFPT Γ-point phonons, permittivity and Born charges with their ground state (24 atoms, 50 k-points, 144-point k-mesh for the density and further k-points of its own for the field's response): 5.0 min on 16 vCPUs (AMD EPYC).", "pydefect, finite-size charge corrections, 13 runs: 2 to 3 s each on 4 vCPUs, summing to 30 s.", "Its runs, timed or not, include those on the perfect crystal, and the semilocal search for the defect's structures."]}}